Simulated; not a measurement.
{"formula": "Sr3Ca5Mn8O24", "space_group": "P4/mmm", "property": "magnetic ground state among collinear orders", "method": {"name": "r²SCAN+U (U = 1.7 eV on Mn)", "program": "dft", "known_error": "On oxides and halides with a U in our tests, it told rightly whether a magnet has a net moment or is an antiferromagnet in 158 of 184, missed measured ordered moments by 0.3 μB on average, and gave an order to 10 of 11 that really have none. Its competing phases and elements may have used any of our builds. Put on one zero, their energies agreed within 0.13 meV per atom in nine of ten, but about one magnetic run in fifty ended in another state."}, "notes": ["The moments are spins alone, and a site's is that within a sphere whose radius is about 0.4 of its atom's shortest bond.", "In our tests on oxides, the gap in r²SCAN with a U missed measured ones by 0.5 eV on average, and was about as often too wide as too narrow."], "caution": "Some of these results are doubtful; see the notes after them.", "values": {"magnetic_order": "antiferromagnetic", "kind_of_order_is_decided_in_this_method": true, "net_moment_μB_per_formula_unit": 0.0, "site_moments_μB": {"Mn": [2.49, -2.49]}, "list_of_orders": [{"order": "the ground state's order (spins opposed in all of the Mn–Mn pairs at 3.69 Å, all at 3.76 Å, all at 3.77 Å and all at 3.81 Å)", "energy_meV_per_magnetic_atom": -39}, {"order": "spins opposed in none of the Mn–Mn pairs at 3.69 Å, all at 3.76 Å, all at 3.77 Å and all at 3.81 Å", "energy_meV_per_magnetic_atom": -36}, {"order": "spins opposed in all of the Mn–Mn pairs at 3.69 Å, all at 3.76 Å, all at 3.77 Å and half at 3.81 Å", "energy_meV_per_magnetic_atom": -36}, {"order": "spins opposed in all of the Mn–Mn pairs at 3.69 Å, half at 3.76 Å, all at 3.77 Å and all at 3.81 Å", "energy_meV_per_magnetic_atom": -35}, {"order": "parallel spins", "energy_meV_per_magnetic_atom": 0}]}, "structure": {"cell": {"a": 7.54, "c": 7.446}, "sites": [["Sr", "1a", 0, 0, 0], ["Sr", "2f", 0, 0.5, 0], ["Ca", "1b", 0, 0, 0.5], ["Ca", "1c", 0.5, 0.5, 0], ["Ca", "1d", 0.5, 0.5, 0.5], ["Ca", "2e", 0, 0.5, 0.5], ["Mn", "8r", 0.2517, 0.2517, 0.2527], ["O", "4j", 0.2282, 0.2282, 0], ["O", "4k", 0.2808, 0.2808, 0.5], ["O", "8s", 0.2526, 0, 0.2844], ["O", "8t", 0.2536, 0.5, 0.2243]], "relaxed_in": "r²SCAN+U (U = 1.7 eV on Mn)", "starting_structure": "a calculated one from the Materials Project"}, "ground_state": {"method": "r²SCAN+U", "program": "dft", "energy_above_hull_meV_per_atom": 44}, "notes_on_the_results": {"notes": ["By their coarse meshes of k-points, the list's energies can be several meV off.", "Spins are opposed in all of the Mn–Mn pairs at 3.68 Å and in all at 3.74 Å. The spins form alternating (111) layers, 2.2 Å apart. The pairs that O bridges at over 140° are Mn–O–Mn at 3.68 to 3.80 Å (161 to 167°), all opposed.", "This is the lowest state found from 55 collinear starts. The list's distances and energies, per Mn, are from rougher runs with fewer k-points, on the structure relaxed from parallel spins. With the two compared states relaxed and with the full k-points, this state lies 44 meV per Mn below parallel spins. The list leaves out further states, from −33 up."]}}